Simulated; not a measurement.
{"formula": "TaW5", "space_group": "C2/m", "property": "Bader charges", "method": {"name": "r²SCAN, with Bader's analysis of the density", "program": "our DFT code", "known_error": "In our tests on over 100 crystals, our DFT code's and VASP's mean charges of an element differed by 0.01 e in the median, and by about 0.3 e at most, in perchlorates, where our DFT code's match a calculation with all the electrons."}, "notes": ["Sites are numbered by element in the order of the structure's list, and are given only where an element's atoms differ by 0.05 e or more.", "A Bader charge is not an oxidation state: in a salt it's usually smaller, and in an alloy it also counts how the atoms share the space.", "Our own script averages the atoms' charges, and gives any maximum of the density on a bond between two like atoms of a non-metal or metalloid to those atoms.", "Electrons between the atoms, as in an electride, count as an atom's unless the density has a maximum there.", "The values leave out spin–orbit coupling."], "structure": {"cell": {"a": 10.085, "b": 3.185, "c": 6.377, "beta": 108.45}, "sites": [["Ta", "2a", 0, 0, 0], ["W", "2c", 0, 0, 0.5], ["W", "4i", 0.3319, 0, 0.1685], ["W", "4i", 0.3314, 0, 0.6633]], "relaxed_in": "r²SCAN", "starting_structure": "a calculated one from the Alexandria database"}, "values": {"mean_charges_e": {"Ta": 0.79, "W": -0.16}, "charges_of_unlike_sites_e": {"W1": -0.06, "W2": -0.21, "W3": -0.16}, "mean_basin_volumes_Å3": {"Ta": 14.1, "W": 16.6}}, "ground_state": {"method": "r²SCAN", "program": "our DFT code", "energy_above_hull_meV_per_atom": 0, "magnetic_order": "none"}, "run_times": {"this_property": ["Our DFT code, r²SCAN single point with Bader charges (6 atoms, 972 k-points): 57 s on 4 vCPUs (AMD EPYC)."]}}